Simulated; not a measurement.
{"formula": "V6PtAu", "space_group": "Pm-3", "property": "orbital make-up of the electronic states", "method": {"name": "r²SCAN, with Löwdin's projections of the states", "program": "our DFT code", "known_error": "In our tests on 61 crystals, our DFT code and VASP agreed within 0.05 eV on a centre and 1 point on a share nine times in ten, but another choice of orbitals often changes a share by 10 to 60% of itself, and typically moves a centre by 0.1 eV, or by 0.3 for an early metal's d and 0.7 for a metal's p."}, "notes": ["Our DFT code projects the states on free atoms' orbitals, made orthogonal by Löwdin's method, and our own script averages over energy, so counts and shares are approximate.", "A shell's centre is the mean energy of the middle 80% of its filled states, over all its element's atoms, and its marks are the means around their 10% and 90% points. Its count includes its share of the bonds, so a formally empty shell has one too.", "Energies are from the Fermi level, and states are counted down to −12 eV, or −17 for V 3d. A shell may have gaps between its marks, so its centre is a mean and needn't be a level. Weight in a distant band can pull a mark far out, and the centre too.", "Densities of states are of both spins, and are converged to about 5%, except beside narrow peaks and in dips. Those at the Fermi level are averaged over about 0.1 eV, so beside a steep edge they take in its tail.", "The rest of the states lies in shells that aren't named, such as most elements' outer s, or in no orbital, as between the atoms. Most metals' empty p shells aren't projected on, so their neighbours' counts and shares take in part of that weight.", "These states are calculated without spin–orbit coupling, which would split Au 5d and Pt 5d.", "The remaining notes are on the crystal's structure and ground state.", "r²SCAN can give a metal moments that are too large, or that the real one lacks, and can choose the wrong order."], "structure": {"cell": {"a": 4.837}, "sites": [["V", "6f", 0.246, 0, 0.5], ["Pt", "1a", 0, 0, 0], ["Au", "1b", 0.5, 0.5, 0.5]], "relaxed_in": "r²SCAN", "starting_structure": "a calculated one from the Open Quantum Materials Database"}, "values": {"filled_shells": {"V 3d": {"electrons_per_atom": 4.0, "centre_eV": -1.67, "lower_mark_eV": -4.7, "upper_mark_eV": -0.4}, "Pt 5d": {"electrons_per_atom": 8.8, "centre_eV": -4.69, "lower_mark_eV": -5.2, "upper_mark_eV": -2.8}, "Au 5d": {"electrons_per_atom": 9.4, "centre_eV": -6.11, "lower_mark_eV": -6.4, "upper_mark_eV": -4.6}}, "states_at_the_fermi_level_per_eV_per_atom": 0.85, "mean_states_per_eV_per_atom_in_ranges_from_the_fermi_level": {"−1.5 to 0 eV": 1.17, "−0.3 to 0 eV": 0.95, "0 to 0.3 eV": 1.08, "0 to 1.5 eV": 1.02}, "shares_at_the_fermi_level_percent": {"V 3d": 85, "Pt 5d": 4, "Au 5d": 3, "the rest": 8}, "states_at_the_fermi_level_per_eV_per_atom_of_its_element": {"V 3d": 0.96, "Pt 5d": 0.26, "Au 5d": 0.2}}, "ground_state": {"method": "r²SCAN", "program": "our DFT code", "energy_above_hull_meV_per_atom": 22, "magnetic_order": "antiferromagnetic"}, "notes_on_the_results": {"notes": ["Within 1.5 eV of the Fermi level the density of states, per eV and atom and averaged over about 0.1 eV, is highest (1.98) at the lower end of that range. Within 1.5 eV of the Fermi level it is lowest (0.59) at +1.15 eV."]}, "run_times": {"this_property": ["Our DFT code, r²SCAN single point with density of states (8 atoms, 8×8×8 k-mesh, 14×14×14 k-mesh for the density of states, spin-polarised): 95 s on 16 vCPUs (AMD EPYC)."]}}